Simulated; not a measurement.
{"property": "formation energy and charge levels of a defect in a 2D semiconductor or insulator", "host": "monolayer MoTe₂ (2H)", "formula": "MoTe2", "defect": "an adatom of Pt", "symbol": "Pt_ad", "series": ["Adatoms on monolayer MoTe₂, with what is put in changing", "Monolayers with Pt as an adatom, with the host changing"], "method": "Plane-wave PAW DFT in our DFT code, on a free-standing monolayer that repeats only in its plane, with no symmetry and no vibrations. r²SCAN+rVV10 made 94 rough relaxations in a cell of 36 sites at one k-point, from different sites, remade bonds, random moves and net spins, and from the lowest neutral shapes among 120 relaxations in the learned potential PET-MAD and in another. r²SCAN+rVV10 relaxed the lowest few at each charge in the main cell of 108 sites at Γ, and HSE06, which has no dispersion here, relaxed the lowest few of those, and each charge's shape at the next. r²SCAN+rVV10 also tried HSE06's lowest. rev-vdW-DF2 relaxed only r²SCAN+rVV10's lowest, or failing that HSE06's. Each of these three functionals has its own lattice, which is held. Forces were brought under 0.025 eV/Å. The charges from −2 to +2 were tried. The screened hybrid is a single point on HSE06's structure. It is r²SCAN with a share of exact exchange that follows the sheet's calculated screening, from 5% at short range to 100% at long range. Spin–orbit coupling is only in the values that name it, which are single points with any moment along the normal. Each listed charge's lowest state in the main cell was tested by our DFT code's search for lower electronic states. A charged cell is corrected to a lone defect by our own form of the dielectric-slab correction (after Komsa and others, Phys. Rev. X 4, 031044), with r²SCAN+rVV10's static polarisabilities and the far atoms' potentials.", "lab_check_and_known_error": "This kind missed its lab check for levels, sites and ionisation energies, and passed it for the type of doping. The levels were measured by tunnelling in Mo and W dichalcogenides on substrates, while these sheets are free, and are themselves uncertain by 0.1 to 0.35 eV. With spin–orbit shifts added, HSE06's one-electron levels missed 21 measured depths by 0.30 eV on average (14% of the gap, against a mark of 10%), mostly by being shallower, and ordered 87% of clearly different pairs rightly. Its charge transition levels missed 12 by 0.29 eV (15%), the screened hybrid's by 0.27 (14%), and both ordered only 55% rightly. HSE06 had the measured type of doping in 24 of 26 cases, and the site, shape or spin in 10 of 14, some of them measured on thicker crystals, and two hosts' ionisation energies missed by 3% on average. Before doubtful measurements were set aside those were 25 of 29, 10 of 15 and, for three hosts, 6%. No formation energy was checked against a measurement. In r²SCAN+rVV10, and mostly in Mo and W dichalcogenides, a cell about twice as large moved formation energies and levels by 0.02 eV on average (under 1% of the mean energy or gap), though a shallow carrier's can move by 0.2. In that functional VASP repeated 49 formation energies to 0.02 eV on average (0.7% of their mean size), and 99 levels to under 0.01 eV (0.3% of the gap). In 59 cases from across this kind, a search with three times the starts found an HSE06 state that was over 0.1 eV lower (4% of a typical gap) at 10 of 195 charges, by up to 0.85 eV, though at none in a Mo or W dichalcogenide.", "definitions": "A defect counts as named while its guests stay near their sites and no other atom leaves its own by most of a bond. Other defects of the same atoms, such as swaps, weren't searched in full. Charge transition levels are thermodynamic, between the lowest shapes and spins found at each charge, and include the weakly screened energy of charging a sheet in vacuum. Of the band gaps, only the screened hybrid's and G₀W₀'s have that energy too, so a level just beyond another method's edge (a negative depth) can be inside a free sheet's gap. The screened hybrid's depths can be a few tenths of an eV too large, as its gap is mostly wider than G₀W₀'s and lacks spin–orbit coupling. A substrate or a dielectric would narrow the gap, and make donors and acceptors shallower. A carrier spreads over the cell if its mean weight on the outer half of the atoms is over 60% of that on all. A charge that is only such a carrier isn't counted, and a method that doesn't hold a charge has no value for its levels. A defect that is positive at mid-gap acts as a donor, and one that is negative as an acceptor, while a neutral one may still be a deep trap. There two charges are given where a level lies within 0.1 eV, and a neutral defect's spread carrier counts as given up. The screening length is 2π times the in-plane polarisability. One-electron levels are Kohn–Sham eigenvalues above that method's valence band, aligned by the far atoms with no charge correction. They're among the ten bands on either side of the last filled one, less those that spread over the cell. Without spin or spin–orbit coupling each holds two electrons. HSE06's solid reservoirs have r²SCAN+rVV10's cells, which are scaled to its own minimum unless they hold layers, chains or molecules. In a limit that is rich in one of the host's elements, the monolayer sets the other's, and no further compound is considered. A method in which the monolayer is unstable against its elements has no such limits. Heights count from the bent sheet, and nearest atoms are in Å from the defect's middle, with z along the normal. Moments are Hirshfeld's. A small v is a vacancy.", "notes": ["HSE06 suits metals poorly, so its formation energies that rest on metallic Pt are less sure, though the levels don't rest on that. In HSE06, r²SCAN+rVV10 and rev-vdW-DF2 that metal has a cohesion of about 4.9, 6.1 and 5.9 eV an atom.", "In HSE06 and r²SCAN+rVV10 neutral Pt_ad is metastable, since the same atoms are lower as another defect, which is described at the end. No barrier between them was calculated, and no other neutral value is of that form.", "At the charge +2, r²SCAN+rVV10 didn't hold a further hole at the defect.", "At the charge +1, r²SCAN+rVV10 didn't hold a further hole at the defect.", "At the charge -2, HSE06 didn't hold a further electron at the defect.", "In the screened hybrid the charge -1 isn't listed as stable, since it's the lowest only at Fermi levels where the perfect sheet itself traps carriers, or within 0.05 eV of those."], "host_values": {"lattice_constants_Å": {"HSE06": [3.512], "r²SCAN+rVV10": [3.54], "rev-vdW-DF2": [3.538]}, "bonds_in_HSE06_Å": {"Mo–Te": [2.7]}, "band_gap_eV": {"HSE06": 1.57, "screened hybrid": 1.9, "r²SCAN+rVV10": 1.17, "rev-vdW-DF2": 1.11, "r²SCAN+rVV10 with spin–orbit coupling": 1.04, "G₀W₀ from r²SCAN, on HSE06's structure": 1.67}, "valence_band_from_the_vacuum_eV": {"HSE06": -5.22, "screened hybrid": -5.4, "r²SCAN+rVV10": -5.08, "rev-vdW-DF2": -5.08, "r²SCAN+rVV10 with spin–orbit coupling": -4.95}, "static_screening_length_in_r²SCAN+rVV10_Å": 67.6, "carriers_trapped_by_the_perfect_sheet": {"about": "In the same cells and methods, the sheet with no defect was searched for a pair of holes or of electrons that traps itself, from joined atoms and broken bonds, and in HSE06 for a single carrier, from a few distortions. A positive depth means that they are lower trapped than in the band, and a negative one that the state is metastable. No barrier to trapping was calculated, and none of this was checked against a measurement.", "states": [{"carriers": "an electron", "structure_in_HSE06": "No bond is made or broken. The largest moment is 0.78 μB, on Mo.", "transition": "(0/-1)", "below_the_conduction_band_eV": {"HSE06": -0.06, "screened hybrid": 0.02}}, {"carriers": "two electrons", "structure_in_HSE06": "No bond is made or broken. The largest moment is 0.80 μB, on Mo.", "transition": "(0/-2)", "below_the_conduction_band_eV": {"HSE06": -0.33, "screened hybrid": -0.24}}]}, "formation_energy_eV_per_formula_unit": {"HSE06": -1.0, "r²SCAN+rVV10": -0.66, "rev-vdW-DF2": -0.53}}, "formation_energy_when_neutral_eV": {"caution": "Some of these results are doubtful; see the notes after them.", "from fcc Pt": {"HSE06": 2.03, "r²SCAN+rVV10": 2.47, "rev-vdW-DF2": 2.36}, "notes_on_the_results": {"caution": ["At the charge 0 the same atoms were 0.1 eV lower as another defect, in HSE06, which isn't counted."]}}, "energy_released_as_the_free_neutral_atom_joins_the_sheet_eV": {"HSE06": 2.83, "r²SCAN+rVV10": 3.64, "rev-vdW-DF2": 3.54}, "charge_with_the_Fermi_level_at_mid_gap": {"HSE06": "0", "screened hybrid": "0", "r²SCAN+rVV10": "0", "rev-vdW-DF2": "0"}, "charges_stable_within_the_gap": {"HSE06": [0], "screened hybrid": [0]}, "charge_transition_levels": [{"transition": "(0/-1)", "caution": "Some of these results are doubtful; see the notes after them.", "from_the_vacuum_eV": {"HSE06": -3.54, "screened hybrid": -3.56, "r²SCAN+rVV10": -3.63, "rev-vdW-DF2": -3.69, "r²SCAN+rVV10 with spin–orbit coupling": -3.62}, "above_the_valence_band_eV": {"HSE06": 1.68, "screened hybrid": 1.84, "r²SCAN+rVV10": 1.45, "rev-vdW-DF2": 1.39, "r²SCAN+rVV10 with spin–orbit coupling": 1.32}, "below_the_conduction_band_eV": {"HSE06": -0.11, "screened hybrid": 0.06, "r²SCAN+rVV10": -0.27, "rev-vdW-DF2": -0.28, "r²SCAN+rVV10 with spin–orbit coupling": -0.29}, "notes_on_the_results": {"caution": ["In HSE06 and the screened hybrid the perfect sheet's own level for trapped electrons is deeper than this one or within 0.2 eV of it, so in this step the defect holds them little better, if at all. At the charge -1 the carrier is lower when spread over the cell in r²SCAN+rVV10, where a higher state that holds it is counted. At the charge 0 the same atoms were 0.1 eV lower as another defect, in HSE06, which isn't counted."]}}], "agreement_of_the_methods": "HSE06, r²SCAN+rVV10 and rev-vdW-DF2 agree on the sign of the formation energy from the elements, and span 0.44 eV, or 18% of the largest. HSE06, screened hybrid, r²SCAN+rVV10 and rev-vdW-DF2 agree on its charge at mid-gap. From the vacuum, the 4 functionals' (0/-1) levels span 0.15 eV, or 10% of HSE06's gap.", "states": [{"charge": 0, "method": "HSE06", "net_spin_μB": 0, "structure": "One Pt lies 1.18 Å beyond the sheet's outer plane of atoms, in line with a site of Mo along the normal, with 3 Te at 2.53 Å and 1 Mo at 2.84 Å.", "Bader_charges_e": ["Pt -0.51"], "one_electron_levels_in_the_gap_eV": {"HSE06": [], "r²SCAN+rVV10 with spin–orbit coupling": []}, "nearest_atoms": ["Pt 0.00 0.00 3.06", "Te 0.00 2.26 1.93", "Te 1.96 -1.13 1.93", "Te -1.95 -1.13 1.93", "Mo 0.00 0.00 0.23"]}, {"charge": -1, "method": "HSE06", "net_spin_μB": 1, "structure": "One Pt lies 1.28 Å beyond the sheet's outer plane of atoms, in line with a site of Mo along the normal, with 3 Te at 2.53 Å and 1 Mo at 2.99 Å.", "largest_moments_μB": ["Mo 0.84", "Pt 0.20"], "Bader_charges_e": ["Pt -0.57"], "one_electron_levels_in_the_gap_eV": {"HSE06": ["1.11: up, filled, 64% on Mo, 19% on Te, 17% on Pt", "0.07: down, filled, 52% on Mo, 34% on Te, 14% on Pt", "0.13 (×2): down, filled, 60% on Mo, 27% on Te, 13% on Pt"], "r²SCAN+rVV10 with spin–orbit coupling": ["0.02: filled", "0.06 (×2): filled", "0.10: filled", "0.93: filled"]}, "charge_correction_eV": 0.68, "nearest_atoms": ["Pt 0.00 0.00 3.14", "Te 1.91 -1.10 1.90", "Te -1.91 -1.10 1.90", "Te 0.00 2.21 1.90", "Mo 0.00 0.00 0.15"]}], "lowest_neutral_shapes_of_the_search": [{"method": "r²SCAN+rVV10, roughly, in the small cell", "above_the_lowest_eV": 0.0, "net_spin_μB": 0, "structure": "One Pt lies 1.13 Å beyond the sheet's outer plane of atoms, in line with a site of Mo along the normal, with 3 Te at 2.51 (×2) and 2.53 Å and 1 Mo at 2.82 Å."}, {"method": "r²SCAN+rVV10, roughly, in the small cell", "above_the_lowest_eV": 0.58, "net_spin_μB": 0, "structure": "One Pt lies 1.59 Å beyond the sheet's outer plane of atoms, in a hollow, with 3 Te at 2.58 (×2) and 2.61 Å."}, {"method": "r²SCAN+rVV10, roughly, in the small cell", "above_the_lowest_eV": 1.03, "net_spin_μB": 0, "structure": "One Pt lies 2.20 Å beyond the sheet's outer plane of atoms, in line with a site of Te along the normal, with 1 Te at 2.35 Å."}], "the_same_neutral_atoms_as_another_defect": {"lower_by_eV": {"HSE06": 0.1, "r²SCAN+rVV10": 0.42}, "method": "HSE06", "net_spin_μB": 0, "structure": "One Pt lies 0.81 Å from the sheet's middle plane, in a hollow, with 3 Mo at 2.48 Å and 6 Te at 2.58 (×3) and 3.18 (×3) Å. The sheet bends by 0.2 Å across the cell."}, "run_times": ["r²SCAN+rVV10 single point in our DFT code (36 atoms): 14 s on 4 vCPUs (AMD EPYC).", "r²SCAN+rVV10 rough relaxations of the search, up to eight in turn, in our DFT code, 18 runs (37 atoms): 85 to 2,315 s each on 4 vCPUs (AMD EPYC, Intel Xeon).", "relaxations with a learned potential, and not DFT (37 atoms): 9 s on one shared H100.", "relaxations with the learned potential PET-MAD, and not DFT (37 atoms): 105 s on 16 vCPUs (AMD EPYC).", "r²SCAN+rVV10 single point in our DFT code, 4 runs (108 to 109 atoms): 46 to 294 s each on 16 vCPUs (AMD EPYC).", "r²SCAN+rVV10 relaxation in our DFT code, 13 runs (109 atoms): 129 to 468 s each on 16 vCPUs (AMD EPYC, Intel Xeon).", "HSE06 single point in our DFT code (108 atoms): 14 s on one H100.", "HSE06 relaxation in our DFT code, 3 runs (109 atoms): 13 to 15 s each on one H200.", "HSE06 relaxation in our DFT code, 3 runs (109 atoms): 27 to 33 s each on one H100.", "r²SCAN+rVV10 search for a lower electronic state in our DFT code, 2 runs (109 atoms): 876 to 965 s each on 16 vCPUs (AMD EPYC).", "HSE06 search for a lower electronic state in our DFT code, 3 runs (109 atoms): 59 to 70 s each on one H200.", "r²SCAN+rVV10 search for a lower electronic state in our DFT code, in which at least one calculation stopped for want of memory (109 atoms): 470 s on 16 vCPUs (Intel Xeon).", "r²SCAN+rVV10 search for a lower electronic state in our DFT code (109 atoms): 28 s on one H200.", "screened hybrid single point in our DFT code (108 atoms): 43 s on one H200.", "screened hybrid single point with a search for a lower electronic state in our DFT code, 2 runs (109 atoms): 198 to 202 s each on one H200.", "rev-vdW-DF2 single point in our DFT code (108 atoms): 26 s on 16 vCPUs (AMD EPYC).", "rev-vdW-DF2 relaxation with a search for a lower electronic state in our DFT code, 2 runs (109 atoms): 111 to 337 s each on 16 vCPUs (AMD EPYC).", "r²SCAN+rVV10 spin–orbit single point in our DFT code (108 atoms): 17 s on one H100.", "r²SCAN+rVV10 spin–orbit single point with a search for a lower electronic state in our DFT code, 2 runs (109 atoms): 30 to 61 s each on one H200."]}